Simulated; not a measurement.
{"material": "amorphous Hf₆₁Si₃₉ oxide", "family": "amorphous high-κ oxides", "design": {"base": "Hf", "second": "Si", "second_percent": 39, "third": null, "third_percent": 0, "fourth": null, "fourth_percent": 0, "nitrogen": 0}, "nominal_atomic_percent": {"Hf": 20.33, "O": 66.67, "Si": 13.0}, "method": "One cell of this glass, which learned potentials quenched from the melt and DFT then relaxed. One cell's values scatter about the glass's. Springs kept the hot anions from pairing. So fast a quench leaves more disorder than a real glass has, and the composition may really crystallise or unmix. VASP then calculated the cells in r²SCAN+rVV10 at one k-point, without spin. A cell counts as relaxed if no force is over 0.15 eV/Å. A learned potential proposes how the ions follow a strain or a field, and directions in which it slides are pinned. That can leave one cell's modulus a fifth too high. The moduli are Voigt's averages, an upper bound. Neighbours are counted within 1.32 times the cation's usual distance to its three nearest anions, and their means are over the cations. The mean bond length averages each kind of bond's median. The formation energy is from the elements' crystals and molecules, whose runs had their own cutoff and k-meshes, with no correction. The electrons' responses are plain r²SCAN's. The spectrum is of independent electrons on a finer mesh, with the empty bands raised by HSE06's shift. Tauc's line is fitted where α is 30,000 to 200,000 per cm, and no gap is given where it ends well below the cells' lowest transitions. The index is at 633 nm, from ε∞ in a finite field, with that spectrum's dispersion.", "check_against_measurements": {"summary": "Against measurements on dense films and bulk glasses of oxides and oxynitrides, this method's mean error, and its root-mean-square error in a change, were: density 1% low and 5% (45 cases); Young's modulus 18% low and 21% (29 cases); index 1% high and 3% (34 cases); dielectric constant κ 3% low and 37% (76 cases); Tauc gap 13% low and 23% (31 cases, and 1 with no value). Over amorphous materials of all sorts, they were 1% high and 2% for 50 bond lengths, and 1% high and 13% for 53 coordination numbers. No formation energy or thermal conductivity was compared.", "properties": {"density": {"bar": "met", "least_change_taken_as_resolved": "12%"}, "Young's modulus": {"bar": "missed, with an error in a change of 21% (23% among films), against a bar of 11% and 64% for predicting no change", "least_change_taken_as_resolved": "26%"}, "refractive index": {"bar": "missed, with an error in a change of 4.1% among films, against a bar of 3.5% and 19% for predicting no change", "least_change_taken_as_resolved": "7%"}, "dielectric constant κ": {"bar": "missed, with an error in a change of 37% (45% among films), against a bar of 15% and 90% for predicting no change", "least_change_taken_as_resolved": "57%"}, "Tauc gap": {"bar": "missed, with an error in a change of 23%, against a bar of 9% and 39% for predicting no change", "least_change_taken_as_resolved": "26%"}, "mean bond length": {"bar": "missed, with an error in a change of 2.7% among films, against a bar of 2% and 22% for predicting no change", "least_change_taken_as_resolved": "4%"}, "mean coordination number": {"bar": "missed, with an error in a change of 13% (15% among films), against a bar of 10% and 69% for predicting no change", "least_change_taken_as_resolved": "17%"}}}, "atoms_in_the_cell": {"Hf": 20, "O": 66, "Si": 13}, "density_g_per_cm3": 6.751, "youngs_modulus_gpa": 118.939, "mean_coordination": 5.273, "mean_bond_length_angstrom": 1.958, "formation_energy_ev_per_atom": -3.384, "static_dielectric_constant": 12.168, "refractive_index": 1.881, "tauc_gap_ev": 5.695, "bulk_modulus_gpa": 85.899, "shear_modulus_gpa": 46.855, "electronic_dielectric_constant": 3.457, "hse06_gap_between_levels_at_gamma_ev": 5.2, "failures": [], "structure_from_the_learned_potential": {"cubic_cell_side_angstrom": 10.901, "positions_angstrom": {"Hf": [[8.782, 7.855, 6.282], [10.005, 9.036, 2.224], [0.608, 1.502, 8.591], [6.771, 3.317, 10.861], [4.82, 8.055, 6.302], [8.388, 1.246, 8.856], [2.183, 7.574, 0.778], [4.937, 2.825, 7.665], [7.615, 3.929, 3.244], [9.036, 2.115, 5.525], [3.117, 4.416, 9.952], [9.145, 1.482, 1.753], [1.407, 0.438, 5.315], [10.451, 9.086, 9.472], [6.415, 5.521, 8.445], [8.888, 6.063, 0.081], [6.664, 10.672, 0.637], [7.125, 8.583, 8.84], [1.561, 1.285, 2.135], [3.194, 5.254, 6.13]], "O": [[5.494, 7.389, 8.332], [2.452, 10.728, 3.464], [9.703, 6.914, 1.79], [10.786, 0.128, 2.19], [6.389, 0.02, 4.808], [6.161, 4.244, 7.075], [6.876, 7.793, 5.386], [2.451, 6.149, 10.312], [0.438, 8.029, 3.31], [7.25, 10.452, 9.578], [7.236, 2.854, 4.821], [5.927, 4.003, 1.927], [7.843, 4.796, 9.724], [10.503, 0.805, 4.914], [7.703, 0.874, 6.852], [7.611, 5.84, 3.742], [8.452, 10.169, 1.434], [7.935, 1.461, 0.075], [1.337, 3.188, 9.767], [0.793, 8.209, 8.229], [10.07, 0.108, 9.506], [3.773, 2.35, 9.36], [3.245, 9.347, 7.688], [7.07, 6.302, 0.821], [1.694, 1.468, 6.938], [6.054, 8.614, 0.224], [8.849, 7.859, 10.045], [2.817, 1.096, 0.689], [1.216, 9.504, 5.996], [1.329, 4.933, 5.641], [0.319, 8.661, 0.47], [7.862, 6.851, 7.727], [1.402, 6.08, 1.923], [10.181, 6.553, 6.059], [9.845, 2.638, 9.672], [2.165, 2.323, 3.797], [3.46, 3.915, 0.978], [8.355, 3.607, 1.291], [9.883, 1.681, 7.426], [9.242, 2.524, 3.414], [4.137, 9.121, 4.729], [3.269, 8.583, 2.147], [8.737, 8.351, 3.907], [4.597, 6.324, 1.501], [6.664, 2.393, 8.941], [10.486, 5.372, 3.751], [5.273, 4.55, 9.908], [3.532, 4.543, 7.928], [7.064, 1.12, 2.464], [8.971, 9.138, 7.791], [3.859, 4.431, 3.48], [2.937, 8.7, 10.25], [5.438, 1.547, 0.397], [4.801, 6.258, 5.606], [6.307, 7.946, 2.739], [1.65, 10.743, 9.217], [4.76, 1.897, 3.67], [3.805, 3.261, 5.741], [6.216, 9.571, 7.128], [10.541, 4.963, 10.847], [5.039, 1.037, 6.843], [5.038, 10.483, 2.587], [0.119, 2.48, 1.125], [4.314, 10.775, 9.74], [2.721, 7.267, 6.556], [9.755, 3.924, 5.799]], "Si": [[3.707, 9.631, 3.251], [4.442, 4.719, 1.956], [0.127, 6.512, 2.756], [4.042, 1.273, 10.531], [3.65, 2.946, 4.167], [5.936, 7.328, 1.276], [10.85, 3.425, 10.652], [3.037, 9.891, 9.241], [6.31, 0.16, 6.431], [10.67, 5.164, 5.363], [7.358, 7.437, 3.857], [5.858, 0.739, 3.469], [1.882, 8.538, 7.092]]}}, "structure_relaxed_by_dft": {"cubic_cell_side_angstrom": 10.708, "positions_angstrom": {"Hf": [[8.617, 7.845, 6.229], [9.913, 8.834, 2.214], [0.639, 1.433, 8.398], [6.639, 3.364, 10.597], [4.764, 7.963, 6.294], [8.261, 1.191, 8.747], [2.23, 7.419, 0.841], [4.868, 2.677, 7.454], [7.5, 3.898, 3.104], [8.802, 1.968, 5.426], [3.061, 4.337, 9.757], [9.09, 1.37, 1.751], [1.327, 0.397, 5.102], [10.361, 8.94, 9.309], [6.151, 5.462, 8.071], [8.682, 5.888, 0.112], [6.524, 10.568, 0.807], [6.968, 8.44, 8.901], [1.633, 1.323, 1.99], [3.109, 5.123, 5.978]], "O": [[5.304, 7.356, 8.371], [2.533, 10.615, 3.37], [9.571, 6.733, 1.822], [0.053, 0.108, 2.137], [6.446, 10.673, 4.696], [6.21, 3.945, 6.867], [6.716, 7.722, 5.323], [2.341, 6.037, 10.115], [0.534, 7.842, 3.317], [7.131, 10.32, 9.538], [6.814, 2.455, 4.464], [5.752, 3.968, 1.927], [7.624, 4.798, 9.418], [10.17, 0.679, 4.73], [7.485, 0.948, 6.775], [7.462, 5.744, 3.741], [8.365, 10.037, 1.555], [7.909, 1.578, 0.121], [1.341, 3.118, 9.517], [0.772, 7.893, 8.028], [9.955, 0.17, 9.522], [3.672, 2.289, 9.117], [3.162, 9.027, 7.442], [6.828, 6.25, 0.76], [1.713, 1.362, 6.733], [5.886, 8.569, 0.274], [8.717, 7.768, 9.967], [2.754, 0.901, 0.5], [1.052, 9.302, 5.82], [1.172, 4.662, 5.872], [0.404, 8.48, 0.505], [7.642, 6.829, 7.621], [1.484, 5.873, 1.973], [9.927, 6.447, 6.018], [9.654, 2.697, 9.328], [1.987, 2.346, 3.733], [3.287, 3.744, 1.025], [8.214, 3.945, 1.202], [9.753, 1.483, 7.221], [9.084, 2.564, 3.347], [4.174, 9.016, 4.675], [3.411, 8.503, 2.093], [8.614, 8.226, 3.888], [4.362, 6.228, 1.455], [6.501, 2.291, 8.826], [10.363, 5.186, 3.787], [5.145, 4.513, 9.727], [3.549, 4.481, 7.762], [7.024, 1.309, 2.335], [8.879, 9.106, 7.743], [3.697, 4.456, 3.528], [2.992, 8.486, 10.08], [5.328, 1.535, 0.355], [4.925, 6.031, 6.071], [6.121, 7.802, 2.745], [1.554, 10.351, 8.931], [4.548, 1.878, 3.491], [3.697, 3.14, 5.658], [6.16, 9.392, 7.089], [10.426, 4.963, 10.558], [4.84, 0.907, 6.575], [5.169, 10.43, 2.56], [0.112, 2.459, 1.019], [4.275, 10.55, 9.335], [2.6, 7.103, 6.099], [9.294, 3.846, 5.734]], "Si": [[3.858, 9.579, 3.184], [4.251, 4.638, 1.956], [0.188, 6.315, 2.779], [4.007, 1.178, 10.221], [3.489, 2.894, 4.094], [5.709, 7.257, 1.269], [10.654, 3.418, 10.359], [3.004, 9.596, 8.99], [6.19, 0.105, 6.296], [10.376, 5.01, 5.415], [7.22, 7.344, 3.824], [6.006, 1.123, 3.605], [1.758, 8.274, 6.822]]}}, "run_times": ["melt and quench on the learned potential PET-MAD-S 1.6, 2 runs (99 atoms): 3,800 to 9,835 s each on 4 vCPUs (AMD EPYC, Intel Xeon).", "r²SCAN+rVV10 relaxation in VASP, 6 runs (99 to 102 atoms): 324 to 2,358 s each on 16 vCPUs (AMD EPYC, Intel Xeon).", "r²SCAN response to a field in VASP, 4 runs (99 to 102 atoms): 1,042 to 1,713 s each on 16 vCPUs (AMD EPYC, Intel Xeon).", "r²SCAN+rVV10 force constants in VASP, 4 runs (99 to 102 atoms): 445 to 815 s each on 16 vCPUs (AMD EPYC, Intel Xeon).", "r²SCAN+rVV10 elastic constants in VASP, 6 runs (99 to 102 atoms): 657 to 1,406 s each on 16 vCPUs (AMD EPYC).", "HSE06 levels in VASP, 4 runs (99 to 102 atoms): 123 to 434 s each on 16 vCPUs (AMD EPYC, Intel Xeon).", "r²SCAN optical spectrum in VASP, 4 runs (99 to 102 atoms): 471 to 1,038 s each on 16 vCPUs (AMD EPYC, Intel Xeon).", "melt and quench on the learned potential PET-MAD-S 1.6 (with VASP's single points, to correct its pressure), 4 runs (99 to 102 atoms): 5,094 to 5,209 s each on 4 vCPUs (AMD EPYC)."]}